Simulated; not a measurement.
{"formula": "NaTlPbCl6", "space_group": "P-31c", "property": "spin–orbit splittings at the band edges", "method": {"name": "r²SCAN with spin–orbit coupling", "program": "dft", "known_error": "In our tests on 11 semiconductors with no atom heavier than tellurium, r²SCAN's split-off energies were typically 5% under the measured ones (in Carrier and Wei, arXiv:cond-mat/0403409), while its gaps are usually too narrow, and its spin splittings have had only one test against measurement (Sakano et al., arXiv:1205.3005)."}, "notes": ["The bands, and so the gap, were made self-consistent with spin–orbit coupling, with no atom moved.", "The crystal has an inversion, which with time reversal keeps every level twofold, so no band's spins are split.", "Coordinates of k are in the reciprocal axes of the conventional cell.", "The remaining notes are on the crystal's structure and ground state.", "The gap of a halide in r²SCAN+rVV10 is typically 25 to 35% too narrow, by our tests."], "values": {"r²SCAN_gap_without_the_coupling_eV": 2.41, "r²SCAN_gap_with_the_coupling_eV": 2.4, "valence_top_at": "near k = (0.33, 0, 0)", "conduction_bottom_at": "near k = (0.08, 0, 0)", "valence_spin_splitting_meV": 0, "valence_spin_splitting_coefficient_α_eV_Å": 0, "conduction_spin_splitting_meV": 0, "conduction_spin_splitting_coefficient_α_eV_Å": 0}, "structure": {"cell": {"a": 7.007, "c": 11.793}, "sites": [["Na", "2b", 0, 0, 0], ["Tl", "2c", "1/3", "2/3", 0.25], ["Pb", "2d", "2/3", "1/3", 0.25], ["Cl", "12i", 0.0313, 0.3596, 0.1229]], "relaxed_in": "r²SCAN+rVV10", "starting_structure": "a calculated one from the Alexandria database"}, "ground_state": {"method": "r²SCAN+rVV10", "program": "dft", "energy_above_hull_meV_per_atom": 32, "magnetic_order": "none"}, "notes_on_the_results": {"notes": ["Without the coupling, neither edge is a threefold level that lies clear of the other bands, so no split-off energy is given."]}, "run_times": {"this_property": ["r²SCAN single point, 2 runs (18 atoms): 7 s (32 k-points) and 17 s (81 k-points) on 4 vCPUs.", "r²SCAN single point with band energies, 2 runs (18 atoms, 32 k-points): 11 s (bands at 25 k-points) and 11 s (bands at 39 k-points) on 16 vCPUs (Intel Xeon).", "r²SCAN+SOC single point with band energies (18 atoms, 32 k-points, with a search for the band edges over many further k-points): 13 s on 16 vCPUs (Intel Xeon).", "Together these used 11 vCPU-minutes."]}}